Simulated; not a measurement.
{"formula": "Sr2BiH", "space_group": "P4/nmm", "property": "refractive index and optical absorption", "method": {"name": "r²SCAN+rVV10 by independent particles, moved to HSE06's gap, without excitons, local fields, phonons or spin–orbit coupling", "program": "dft", "known_error": "In our tests on 54 crystals with direct gaps over 1.2 eV, it missed the refractive index measured below the gap by 3% on average, while Abbe numbers were about a quarter too high, and absorption near the edge was often only half the measured."}, "notes": ["If p, d or f levels of Bi form a band edge, spin–orbit coupling mixes them, which can shrink the spread between polarisations.", "The onsets share the error of HSE06's gap. In our tests on 56 compounds of Tl, Pb or Bi, HSE06 without spin–orbit coupling missed the measured gap by 0.5 eV on average, and was usually too wide.", "The remaining notes are on the crystal's structure and ground state.", "Without spin–orbit coupling, the gap in r²SCAN+rVV10 of a compound of Pb, Bi or Po can be far wider than the real one, as it is in PbTe and Bi₂Te₃.", "With spin–orbit coupling a gap in r²SCAN+rVV10 is usually too narrow, so it needn't be nearer the real one than the gap without."], "caution": "Some of these results are doubtful; see the notes after them.", "structure": {"origin_choice": 2, "cell": {"a": 4.901, "c": 9.252}, "sites": [["Sr", "2a", 0.75, 0.25, 0], ["Sr", "2c", 0.25, 0.25, 0.3528], ["Bi", "2c", 0.25, 0.25, 0.7233], ["H", "2c", 0.25, 0.25, 0.0848]], "relaxed_in": "r²SCAN+rVV10", "starting_structure": "a calculated one, made by putting other elements into a structure from the Materials Project or the Crystallography Open Database and relaxing it with the learned potential PET-OMat"}, "values": {"refractive_index_at_long_wavelengths": 2.89, "electronic_permittivity": 8.34, "refractive_index_at_589_nm": 3.52, "refractive_index_at_589_nm_by_polarisation": {"across c": 3.53, "along c": 3.51}, "birefringence_at_long_wavelengths": 0.027, "birefringence_at_589_nm": 0.019, "abbe_number": null, "onset_of_direct_absorption_at_1_per_μm_eV": 1.7, "onset_above_band_gap_eV": 0.4, "onset_of_direct_absorption_at_10_per_μm_eV": 2.45, "direct_absorption_at_589_nm_per_μm": 4.5, "efficiency_of_an_ideal_solar_cell_0.5_μm_thick_by_direct_absorption_percent": 20.1}, "ground_state": {"method": "r²SCAN+rVV10", "program": "dft", "energy_above_hull_meV_per_atom": 0, "magnetic_order": "none"}, "notes_on_the_results": {"notes": ["Every transition is moved up by 0.21 eV, which makes the least direct gap 1.68 eV, as in HSE06. The band gap in HSE06 is 1.30 eV, and without phonons nothing is absorbed between the two.", "The transition across r²SCAN+rVV10's least direct gap, at Γ, is allowed: its Kane energy 2|p|²/m is 4.64 eV, as a mean over polarisations (7.0 across c and 0.00 along c). That is summed over the 2 transitions within about 0.03 eV of the lowest.", "Some polarisation reaches 1 per μm at 1.69 eV, and at 2.16 eV all of them do, a spread of 0.47 eV. By axis, it is first reached at 1.69 eV across c and 2.16 eV along c.", "Up to 9 eV, the mean ε₂, smoothed by 0.1 eV, has a peak of 17 at 3.1 eV.", "Light of 589 nm lies above the direct gap, so the index there is the real part of a complex one, which we haven't tested and which can change fast with the wavelength. The mean index rises by 0.6922 from 656 to 486 nm, for an Abbe number of 3.6, which doesn't count, since the crystal absorbs at or near those wavelengths.", "Sunlight (AM1.5G) offers 35.8 mA/cm² above the band gap of 1.30 eV, of which a film 500 nm thick on a mirror, with no reflection at its front, absorbs 22.1 by direct transitions. With only the radiative loss of a perfect absorber with that gap, a film's efficiency would be 20.1%. With so indirect a gap a real film also absorbs with a phonon's help, as silicon does, and could be far more efficient.", "Spin–orbit coupling, which is left out, narrows the least direct gap by 0.54 eV, and may move the onsets by as much. The absorption at 589 nm could then be much stronger. A solar cell's efficiency could be far from this one."]}, "run_times": {"this_property": ["HSE06 single point with band energies (8 atoms, 64 k-points, bands at 1 k-point): 10 s on 16 vCPUs (AMD EPYC).", "r²SCAN+rVV10 single point with independent-particle optics (8 atoms, 72 k-points, 97 bands, k·p interpolation between the k-points): 32 s on 4 vCPUs (Intel Xeon).", "r²SCAN+rVV10 single point with independent-particle optics (8 atoms, 72 k-points, 1 k-point for the optics, 33 empty bands): 15 s on 4 vCPUs (Intel Xeon).", "Together these used 5.8 vCPU-minutes."]}}